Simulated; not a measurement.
{"formula": "Ce2TaMoN6", "space_group": "P2_1/c", "property": "relaxed structure and formation energy", "method": {"name": "r²SCAN", "program": "dft", "known_error": "On compounds other than oxides and halides in our tests, it missed measured formation enthalpies by 0.06 eV per atom and volumes by 1.6% on average. Its competing phases and elements may have used any of our builds. Put on one zero, their energies agreed within 0.13 meV per atom in nine of ten, but about one magnetic run in fifty ended in another state."}, "notes": ["A learned potential took the relaxation's first steps, and DFT finished it. No distortion of lower symmetry was looked for, except any that an order of spins or orbitals brings, so the crystal may be unstable against one.", "The values with spin–orbit coupling rest on a further run, with no atom moved. All the others leave it out.", "The hull is built from a list of measured and predicted phases of these elements, in the same method. Most of those were relaxed by a learned potential and then loosely by DFT, which in a few left the potential's cell as it was.", "In our tests the cohesive energies of 22 transition metals missed by 0.4 eV per atom on average, and a compound carries its elements' errors in proportion.", "The states at the Fermi level are averaged over about 0.1 eV.", "A label such as N1 counts that element's sites, in the structure's order.", "The formation energy is relative to fcc Ce, bcc Ta, bcc Mo and N₂ molecules.", "Our list of phases has no other structure of this formula, so none was compared.", "r²SCAN leaves the 4f electron of trivalent Ce at the Fermi level, which can make an insulator a metal. A partly filled 4f shell has several states in r²SCAN, and a calculation can end in one that is up to 0.1 eV per atom above the lowest."], "values": {"formation_energy_eV_per_atom": -1.304, "energy_above_hull_meV_per_atom": 24, "cohesive_energy_eV_per_atom": 6.33, "band_gap_eV": 0.0, "states_at_fermi_level_per_eV_per_atom": 0.4, "unenhanced_sommerfeld_coefficient_mJ_per_K2_per_mol_of_atoms": 0.94, "density_g_per_cm3": 8.61, "volume_Å3_per_atom": 12.36, "magnetic_order": "none", "formation_energy_with_spin_orbit_eV_per_atom": -1.307, "band_gap_with_spin_orbit_eV": 0.0, "states_at_fermi_level_with_spin_orbit_per_eV_per_atom": 0.44, "dimensions_of_bonding": 3, "is_polar": false, "nearest_neighbours_Å": {"Mo–N": 2.02, "Ta–N": 2.06, "Ce–N": 2.35}, "neighbours": {"Ce": "8 N at 2.35 to 2.73 Å, 4 Mo at 3.22 to 3.68 Å, 4 Ta at 3.22 to 3.68 Å and 6 Ce (2 at 3.91, 2 at 3.99 and 2 at 4.00 Å) [2 more N at 3.26 to 3.29 Å]", "Ta": "6 N (2 at 2.06, 2 at 2.07 and 2 at 2.08 Å) and 8 Ce at 3.22 to 3.68 Å [TaN₆ octahedron]", "Mo": "6 N (2 at 2.02, 2 at 2.03 and 2 at 2.04 Å) and 6 Ce (2 at 3.22, 2 at 3.39 and 2 at 3.44 Å) [MoN₆ octahedron]", "N1": "1 Mo at 2.02 Å, 1 Ta at 2.06 Å (Mo–N–Ta 151°) and 2 Ce at 2.35 and 2.47 Å", "N2": "1 Mo at 2.03 Å, 1 Ta at 2.08 Å (Mo–N–Ta 149°) and 3 Ce (1 at 2.38, 1 at 2.70 and 1 at 2.73 Å)", "N3": "1 Mo at 2.04 Å, 1 Ta at 2.07 Å (Mo–N–Ta 149°) and 3 Ce (1 at 2.38, 1 at 2.70 and 1 at 2.73 Å)"}, "shortest_distances_of_other_pairs_Å": {"Ta–Mo": 3.95}, "lowest_mixture_of_other_formulas": [{"formula": "CeMoN3", "space_group": "Pnma", "share_of_atoms": 0.5, "formation_energy_eV_per_atom": -1.103, "structure_is_by_analogy": true}, {"formula": "CeTaN3", "space_group": "Pnma", "share_of_atoms": 0.5, "formation_energy_eV_per_atom": -1.554, "structure_is_from": "our own calculations"}], "energy_above_that_mixture_meV_per_atom": 24}, "structure": {"cell": {"a": 5.544, "b": 5.653, "c": 9.638, "beta": 125.05}, "sites": [["Ce", "4e", 0.2559, 0.05, 0.75], ["Ta", "2a", 0, 0, 0], ["Mo", "2d", 0.5, 0, 0.5], ["N", "4e", 0.1632, 0.0239, 0.2526], ["N", "4e", 0.247, 0.6958, 0.0462], ["N", "4e", 0.3519, 0.2011, 0.0472]], "relaxed_in": "r²SCAN", "before_relaxation": {"source": "a calculated one from the Alexandria database", "space_group": "P2_1/c", "cell": {"a": 5.562, "b": 5.699, "c": 9.676, "beta": 125.01}, "sites": [["Ce", "4e", 0.2568, 0.0546, 0.7499], ["Ta", "2a", 0, 0, 0], ["Mo", "2d", 0.5, 0, 0.5], ["N", "4e", 0.1604, 0.0258, 0.2522], ["N", "4e", 0.2459, 0.6949, 0.0474], ["N", "4e", 0.3546, 0.1995, 0.0486]]}}, "notes_on_the_results": {"notes": ["Through its 8 N, Ce shares faces with 1 Ta and 1 Mo, edges with 4 Ce, 2 Ta and 2 Mo, and corners with 6 Ce, 1 Ta and 1 Mo. Through its 6 N, Ta shares faces with 2 Ce, edges with 4 Ce, and corners with 2 Ce and 6 Mo. Through its 6 N, Mo shares faces with 2 Ce, edges with 4 Ce, and corners with 2 Ce and 6 Ta.", "No lower state came from starting with parallel or opposed spins."]}, "run_times": {"relaxation_and_ground_state": ["The learned potential PET-MAD, first guess at the structure, which DFT may not use (20 atoms): 13 s on 4 vCPUs (AMD EPYC).", "r²SCAN single point (20 atoms, 36 k-points, spin-polarised): 30 s on 4 vCPUs (Intel Xeon).", "r²SCAN single point, 11 runs: from 11 s (20 atoms, 200 k-points, spin-polarised, light settings) to 43 s (40 atoms, 96 k-points, spin-polarised, light settings) on 16 vCPUs, summing to 4.4 min.", "r²SCAN relaxation (20 atoms, 150 k-points, 6 steps): 28 s on 16 vCPUs (Intel Xeon).", "r²SCAN single point with band energies (20 atoms, 200 k-points, bands at 261 k-points): 16 s on 16 vCPUs (AMD EPYC).", "r²SCAN single point with density of states (20 atoms, 72 k-points, 576-point k-mesh for the density of states): 18 s on 16 vCPUs (Intel Xeon).", "r²SCAN+SOC single point with density of states (20 atoms, 72 k-points, 576-point k-mesh for the density of states): 90 s on 16 vCPUs (Intel Xeon).", "Together these used 1.9 vCPU-hours."]}}